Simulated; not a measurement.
{"formula": "FeAl2O4", "space_group": "Imma", "property": "orbital make-up of the electronic states", "method": {"name": "r²SCAN+U (U = 2.5 eV on Fe), with Löwdin's projections of the states", "program": "our DFT code", "known_error": "In our tests on eleven compounds of Cr to Ni, VASP's U, which acts on other orbitals than our DFT code's, gave the d states 1 to 9 points more of the valence edge, in one made the lowest empty state another band's, and moved the d states' centre up by up to 0.4 eV and the anion's p down by up to 0.6 in the five where those were compared, while another choice of orbitals often changes a share by 10 to 60% of itself."}, "notes": ["Our DFT code projects the states on free atoms' orbitals, made orthogonal by Löwdin's method, and our own script averages over energy, so counts and shares are approximate.", "A shell's centre is the mean energy of the middle 80% of its filled states, over all its element's atoms, and its marks are the means around their 10% and 90% points. Its count includes its share of the bonds, so a formally empty shell has one too.", "What a shell has below the lowest energy that is counted, as in the 2s bands of N, O and F, is left out, so its count can be short.", "Energies are from the valence-band top, and states are counted down to −12 eV. A shell may have gaps between its marks, so its centre is a mean and needn't be a level. Weight in a distant band can pull a mark far out, and the centre too.", "The U lowers the filled states of the shell that it acts on and raises the empty ones, so these figures depend on its size.", "The shares of the highest filled and the lowest empty state are means over any states that are degenerate with them. Those within 0.3 eV can differ, since a flatter band nearby can outweigh that state.", "The remaining notes are on the crystal's structure and ground state.", "In our tests on oxides, the gap in r²SCAN with a U missed measured ones by 0.5 eV on average, and was about as often too wide as too narrow.", "r²SCAN+U can choose the wrong magnetic order, or give one to a crystal that really has none."], "caution": "Some of these results are doubtful; see the notes after them.", "values": {"filled_shells": {"Fe 3d": {"electrons_per_atom": 6.2, "centre_eV": -3.21, "lower_mark_eV": -6.5, "upper_mark_eV": -0.2}, "Al 3p": {"electrons_per_atom": 0.7, "centre_eV": -6.15, "lower_mark_eV": -7.9, "upper_mark_eV": -4.1}, "O 2p": {"electrons_per_atom": 5.2, "centre_eV": -4.96, "lower_mark_eV": -7.5, "upper_mark_eV": -2.6}}, "shares_within_0.3_eV_of_the_valence_band_top_percent": {"Fe 3d": 92, "O 2p": 6, "the rest": 2}, "shares_within_0.3_eV_of_the_conduction_band_bottom_percent": {"Fe 3d": 13, "Al 3p": 5, "O 2p": 4, "the rest": 78}, "shares_of_the_highest_filled_state_percent": {"Fe 3d": 91, "O 2p": 8, "the rest": 1}, "shares_of_the_lowest_empty_state_percent": {"Fe 3d": 6, "Al 3p": 2, "O 2p": 1, "the rest": 91}}, "structure": {"cell": {"a": 5.63, "b": 5.813, "c": 8.232}, "sites": [["Fe", "4c", 0.25, 0.25, 0.25], ["Al", "4a", 0, 0, 0], ["Al", "4e", 0, 0.25, 0.6355], ["O", "8h", 0, 0.0087, 0.7691], ["O", "8i", 0.2354, 0.25, 0.9924]], "relaxed_in": "r²SCAN+U (U = 2.5 eV on Fe)", "starting_structure": "a calculated one from the Alexandria database"}, "ground_state": {"method": "r²SCAN+U", "program": "our DFT code", "energy_above_hull_meV_per_atom": 73, "magnetic_order": "antiferromagnetic"}, "notes_on_the_results": {"notes": ["The rest of the states lies in shells that aren't named, such as most elements' outer s, or in no orbital, as between the atoms. At the conduction-band bottom it is so large that the named shells are a poor description. Most metals' empty p shells aren't projected on, so their neighbours' counts and shares take in part of that weight.", "The remaining notes are on the crystal's structure and ground state.", "The crystal lies 73 meV per atom above another structure of this formula, one from the Materials Project in space group I4_1/amd.", "The lowest calculated mixture of competing phases rests on the fitted energy of Fe, with which that metal's compounds are usually off by 0.1 eV for each of its atoms, and seldom by over 0.3. Alloys and other metal-rich compounds of Fe are left out in r²SCAN+U, and one of them might lower the mixture.", "The electrons with a U may settle in several states, and this is the lowest that a search found in this cell."]}, "run_times": {"this_property": ["Our DFT code, r²SCAN+U single point with density of states (28 atoms, 75 k-points, 700-point k-mesh for the density of states, spin-polarised): 98 s on 16 vCPUs (Intel Xeon)."]}}